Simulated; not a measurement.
{"formula": "CsMnFeCl6", "space_group": "P312", "property": "effective masses", "method": {"name": "r²SCAN+U+rVV10 without spin–orbit coupling or phonons, as the bare bands' conductivity masses, averaged over each edge's carriers at 300 K", "program": "The DFT code and BoltzTraP2 26.3.1"}, "notes": ["A carrier's mass is the harmonic mean over directions.", "The distance to the next band is the least at one k-point, among the states within 0.1 eV of the edge.", "A density-of-states mass is that of one band with both spins which would hold as many carriers.", "The moments are held in their order, which a real crystal may have lost at 300 K. Another order, even of nearly the same energy, can halve or double a heavy mass.", "Values are capped at 50 mₑ. A heavier mass is only rough, and the interpolation's noise can make it far too light.", "These masses can depend strongly on the U, and with the same U two codes differed by a quarter in one of our tests. Real carriers in such a crystal may hop as small polarons, which are left out.", "The remaining notes are on the crystal's structure and ground state.", "In our tests on five chlorides and bromides, the gap in r²SCAN with a U was up to 1.5 eV too narrow.", "r²SCAN+U+rVV10 can choose the wrong magnetic order, or give one to a crystal that really has none."], "caution": "Some of these results are doubtful; see the notes after them.", "values": {"electron_mass_mₑ": 31, "electron_masses_by_direction_mₑ": {"in the ab plane": 23, "along c": "over 50"}, "electron_density_of_states_mass_mₑ": 16, "effective_density_of_conduction_states_at_300_K_per_cm3": 1.6e+21, "conduction_bottom_at": "M", "distance_to_the_next_conduction_band_of_its_spin_eV": 0.02, "distance_to_the_conduction_bottom_of_the_other_spin_eV": 3.0, "hole_mass_mₑ": 9.5, "hole_masses_by_direction_mₑ": {"in the ab plane": 7.6, "along c": 19}, "hole_density_of_states_mass_mₑ": 10, "effective_density_of_valence_states_at_300_K_per_cm3": 7.9e+20, "valence_top_at": "Γ", "distance_to_the_next_valence_band_of_its_spin_eV": 0.0, "distance_to_the_valence_top_of_the_other_spin_eV": 0.89}, "structure": {"cell": {"a": 6.401, "c": 7.726}, "sites": [["Cs", "1a", 0, 0, 0], ["Mn", "1d", "1/3", "2/3", 0.5], ["Fe", "1f", "2/3", "1/3", 0.5], ["Cl", "6l", 0.3767, 0.015, 0.3196]], "relaxed_in": "r²SCAN+U+rVV10 (U = 1.7 eV on Mn and 2.5 eV on Fe)", "starting_structure": "a calculated one from the Alexandria database"}, "ground_state": {"method": "r²SCAN+U+rVV10", "program": "dft", "energy_above_hull_meV_per_atom": 43, "magnetic_order": "ferrimagnetic"}, "notes_on_the_results": {"notes": ["The conduction band comes within 0.02 eV of its bottom at Γ too.", "Electrons, whose edge lies at M: 23.0 mₑ in the ab plane and 120 along c, with a harmonic mean of 31.4. Their band comes within 0.02 eV of that edge at Γ, where the gap counts as direct. Their density-of-states mass, that of one band with both spins which would hold as many carriers as all their valleys do, is 15.8 mₑ. At the edge's own wavevector, the next band of its spin lies 0.10 eV higher. Among the states within 0.1 eV of the edge, that vertical distance falls to about 0.02 eV. The other spin's edge lies about 3.00 eV higher.", "The remaining notes are on the crystal's structure and ground state.", "The crystal's relaxation began in space group C2 with 9 atoms in the primitive cell, and ended within 0.03 Å of the higher symmetry of space group P312."], "on_the_method": {"known_error": "We have no test on magnets or on bands as narrow as its electrons' and holes', whose masses depend strongly on the functional and the U, and whose real carriers often hop as small polarons."}}, "run_times": {"this_property": ["r²SCAN+U+rVV10 single point with band energies, 6 runs (9 atoms, 144 k-points, spin-polarised): from 15 s (bands at 1 k-point) to 87 s (bands at 320 k-points) on 16 vCPUs (Intel Xeon), summing to 3.9 min.", "BoltzTraP2, band interpolation and Boltzmann transport (9 atoms, 7 bands, 382 irreducible k-points): 5 s on 4 vCPUs (AMD EPYC).", "Together these used 63 vCPU-minutes."]}}